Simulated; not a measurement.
{"formula": "HoP5", "space_group": "P2_1/m", "property": "dielectric response", "method": {"name": "r²SCAN perturbation theory, at 0 K", "program": "our DFT code", "known_error": "In our tests against measurements, in r²SCAN, electronic permittivities of main-group and closed-shell compounds were typically 4% too high (65 crystals), and static ones under 20 were 4% off (85, mostly measured at room temperature), but no tested crystal had 4f in the core without being an oxide."}, "notes": ["In our tests on crystals that have gaps under 1.5 eV and no Pb or Bi, the electronic permittivity was up to 40% off.", "The indices and the reflectance, at normal incidence, hold well below the gap and above the vibrations, and the polarisability is by Clausius and Mossotti's relation. A single permittivity is a mean over directions, and the single index and the reflectance follow from the mean electronic permittivity. The principal indices are listed lowest first, and the birefringence is their spread.", "Tensors have x along a and y in the plane of a and b, and a Born tensor is that of the atom at its site's listed position, with a row for each direction of the field. An element's sites are numbered in the structure's order.", "The listed frequencies are harmonic, at Γ and transverse, with each degenerate set given once. Stability away from Γ wasn't calculated.", "The remaining notes are on the crystal's structure and ground state.", "Ho is calculated as trivalent, with its 4f electrons held in the core, so their moment and levels are left out. Its PAW file is pslibrary's, regenerated with an added f projector that was set by agreement with VASP."], "caution": "Some of these results are doubtful; see the notes after them.", "values": {"static_permittivity": 13.6, "electronic_permittivity": 11.6, "ionic_permittivity": 1.94, "refractive_index": 3.41, "principal_refractive_indices": [3.332, 3.376, 3.518], "birefringence": 0.185, "reflectance_below_the_gap": 0.299, "electronic_polarisability_Å3_per_formula_unit": 22.5, "static_permittivity_tensor": [[14.7, 0, -0.6], [0, 13.2, 0], [-0.6, 0, 12.8]], "electronic_permittivity_tensor": [[11.7, 0, -0.6], [0, 11.4, 0], [-0.6, 0, 11.8]], "born_charges_e": [{"site": "Ho", "mean": 2.65, "tensor": [[3.19, 0, 0.14], [0, 2.63, 0], [0.27, 0, 2.13]]}, {"site": "P1", "mean": -1.04, "tensor": [[-1.18, 0, 0.07], [0, -0.99, 0], [0.52, 0, -0.96]]}, {"site": "P2", "mean": -1.11, "tensor": [[-0.92, -0.24, 0.54], [-0.17, -1.41, -0.33], [0.26, -0.05, -1.01]]}, {"site": "P3", "mean": 0.31, "tensor": [[-0.08, 0.52, -0.65], [0.61, 0.59, 0.28], [-0.66, 0.04, 0.42]]}], "infrared_active_frequencies_cm-1": [115, 128, 130, 147, 148, 181, 206, 220, 225, 260, 276, 424, 436, 474, 479], "permittivity_that_each_adds": [0.04, 0.8, 0.01, 0.05, 0.2, 0.12, 0.02, 0.0, 0.43, 0.01, 0.08, 0.06, 0.0, 0.01, 0.11], "other_optical_frequencies_cm-1": [79, 91, 119, 150, 208, 223, 258, 274, 294, 303, 405, 441, 442, 447, 467, 477, 484, 508], "highest_polar_longitudinal_frequency_cm-1": 485}, "structure": {"cell": {"a": 4.945, "b": 9.382, "c": 5.342, "beta": 102.37}, "sites": [["Ho", "2e", 0.0028, 0.25, 0.3474], ["P", "2e", 0.278, 0.25, 0.893], ["P", "4f", 0.2866, 0.5289, 0.4037], ["P", "4f", 0.3842, 0.5924, 0.0445]], "relaxed_in": "r²SCAN", "starting_structure": "a calculated one from the Materials Project"}, "ground_state": {"method": "r²SCAN", "program": "our DFT code", "energy_above_hull_meV_per_atom": 0, "magnetic_order_without_4f_moments": "none"}, "notes_on_the_results": {"notes": ["The k-mesh may be coarse for the vibrations. It wasn't refined further, since a small error in their forces would change the static permittivity by under 4%.", "The least direct gap is only 0.96 eV in r²SCAN, whose gaps are usually too narrow, so the electronic permittivity and the figures that grow with it may be too large. In our tests r²SCAN's ε∞ was 7% above measurement in GaAs, but 29% in Cu₂O, whose band edge has d states.", "Of the 1.94 that the ions add to the mean permittivity, 0.80 comes from the vibration at 128 cm⁻¹ (kinetic energy 54% P and 46% Ho), 0.43 from that at 225 cm⁻¹ (87% P and 13% Ho) and 0.20 from that at 148 cm⁻¹ (76% P and 24% Ho). The polar vibrations' mean frequency, weighted by what each adds and taken over inverse squares, is 159 cm⁻¹.", "The lowest optical vibration's kinetic energy is 97% Ho, and the highest one's 100% P.", "The structure's symmetry forbids piezoelectricity.", "The remaining notes are on the crystal's structure and ground state.", "In r²SCAN, a gap as narrow as this crystal's is often half the real one, or less."]}, "run_times": {"this_property": ["Our DFT code, r²SCAN DFPT Γ-point phonons, permittivity and Born charges with their ground state (12 atoms, 108 k-points, 192-point k-mesh for the field's response in a reduced basis, 1,320-point k-mesh for the sum of the electric susceptibility): 5.3 min on 16 vCPUs (AMD EPYC)."]}}